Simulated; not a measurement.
{"formula": "TaW2Mo", "space_group": "F-43m", "property": "optical response and colour of a metal", "method": {"name": "r²SCAN", "program": "dft", "known_error": "In our tests on 21 metals, its reflectance near 633 nm missed the measured one by 4 percentage points in the median, but by 19 to 28 in copper, TiN and AuAl₂, and in an earlier test by 38 in VN."}, "notes": ["The spectrum is that of independent particles, without local fields or spin–orbit coupling. The free electrons' damping isn't calculated, but taken as 0.1 eV. The transitions between bands are smeared by 0.1 eV, and their lifetimes, which would smooth peaks and dips, are left out.", "A reflectance is a flat surface's at normal incidence, and the colour is that of its mirror reflection in daylight. They and ε are means over polarisations. The film is free-standing and has that mean ε, and the sunlight is AM1.5G. The sphere is far smaller than the wavelength, and a value for a range is a mean over photon energy.", "The lowest plasmon is taken as the first energy at which ε₁ rises through zero with an ε₂ under 2, or under 5 if that zero is sharp. The strongest peak of energy loss can lie far higher. Over 8 eV ε₁ often grazes zero, so the plasmon can be many eV wide, and another zero could have counted. Its energy hasn't been tested against measurement."], "values": {"unscreened_plasma_energy_of_free_electrons_eV": 7.07, "lowest_plasmon_eV": 15.36, "interband_onset_eV": null, "reflectance_percent": {"450 nm": 52, "550 nm": 52, "633 nm": 58, "650 nm": 60}, "permittivity_at_633_nm": {"ε1": -3.6, "ε2": 21}, "interband_ε2": {"0.5 eV": 39, "0.75 eV": 38, "1 eV": 31, "1.25 eV": 33, "1.5 eV": 32, "2 eV": 20, "3 eV": 22, "5 eV": 21}, "plasmonic_quality_−ε1/ε2_at_633_nm": 0.17, "colour_CIELAB": {"L*": 78, "a*": 2, "b*": 0, "C*": 2}, "sunlight_absorbed_by_an_opaque_piece_percent": 36, "daylight_through_a_10_nm_film_percent": 21, "absorption_of_a_small_sphere_in_water_um2_per_um3": {"400 to 700 nm": 11, "700 to 1350 nm": 4.1}, "mean_interband_ε2_from_800_to_2500_nm": 35}, "structure": {"cell": {"a": 6.381}, "sites": [["Ta", "4a", 0, 0, 0], ["W", "4b", 0.5, 0.5, 0.5], ["W", "4c", 0.25, 0.25, 0.25], ["Mo", "4d", 0.75, 0.75, 0.75]], "relaxed_in": "r²SCAN", "starting_structure": "a calculated one from the Open Quantum Materials Database"}, "ground_state": {"method": "r²SCAN", "program": "dft", "energy_above_hull_meV_per_atom": 11, "magnetic_order": "none"}, "notes_on_the_results": {"notes": ["The mean ε₁ first rises through zero at 2.10 eV, but with an ε₂ of 20 that is too damped to count as a plasmon. The lowest zero that is sharp, or has little loss, is the plasmon at 15.36 eV.", "Up to 8 eV, the mean ε₂ of the transitions between bands has a local peak of 23 at 5.1 eV. It is already over 1 at 0.3 eV, the lowest energy that is looked at, so no onset is given. A clear window, in which it stays under 1 just above the plasmon, is looked for only where the plasmon lies under 5 eV.", "The absorption of a small sphere of it in water has no strong, clear peak between 0.5 and 5 eV, but rises to 23 μm² per μm³ by 5 eV. The sphere's plasmon needs ε₁ near −3.5 and a small ε₂.", "The remaining notes are on the crystal's structure and ground state.", "Another structure of this formula, one from Alexandria in space group Immm, lies 5 meV per atom below the crystal."]}, "run_times": {"this_property": ["r²SCAN single point with independent-particle optics (4 atoms, 1,024 k-points, 69 bands, k·p interpolation between the k-points): 40 s on 4 vCPUs (Intel Xeon)."]}}